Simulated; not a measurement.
{"material": "amorphous SiO₂/largely crystalline HfO₂ with an oxide layer of 75% Sn and 25% Y", "family": "dipole layers between amorphous silica and largely crystalline hafnia", "design": {"dopant": "Sn", "codopant": "Y", "share": 25}, "added_cations_1e14_per_cm2": {"Sn": 5.44, "Y": 1.81}, "method": "Learned potentials made this structure. NEP89 quenched the two films, and PET-MAD relaxed them, and then, with every mass set to 25 u, melted the middle of the stack at 5000 K, held it at 3200 K for 4.5 ps, cooled it to 1400 K in 9 ps and then to 100 K, and relaxed it. r²SCAN at 500 eV (PAW, Γ point, dipole correction) then relaxed it for up to 12 steps, towards 0.12 eV/Å. Atoms tagged 0 stayed where the potentials put them, and those tagged 2 moved as one body. The undoped stacks' and crystalline oxides' values were calculated beforehand in the DFT code, with the same PAW files. A threshold shift is the vacuum step of a blank, which is the same stack with a layer of HfO₂, less this stack's.", "check_against_measurements": "This method missed its check: for six elements, differences between mean shifts were 0.32 V off, where 0.25 was allowed and predicting no change gives 0.44. That supports a large change's direction, and not its size. The other quantities are unchecked. No measured shift was compared for Sn. Measured with Y alone, in other stacks: −0.14 V for 0.1 nm of its oxide, and −0.22 V for 0.7 nm (Zheng et al., IEEE Transactions on Electron Devices, 2022).", "limits": "There is no silicon channel, gate metal or fixed charge, and the layer was put at the interface by hand. The potentials have no explicit long-range electrostatics. PET-MAD's energies favour large dipoles more than r²SCAN's do, so it probably exaggerates differences between layers. The slab's free faces can set its gap. The melt's height is fixed by an assumed volume for each oxide, which the added thickness mostly repeats.", "note": "This is one small glass. Its step scatters from glass to glass by 0.6 to 1.2 V, depending on the layer, so only the mean of many is a prediction. A state's shares are as the DFT code divides it among the atoms, and another division would give other shares.", "zero_of_the_shifts": "The blank only adds HfO₂ to HfO₂, which should shift nothing, yet its vacuum step lies 0.26 ± 0.05 V from that of the stack with no layer, for an unknown cause. So the zero of these shifts is unsure by about that much, and those from the blank were mostly more negative than the measured ones. This layer's mean shift is negative from the blank and positive from the stack with no layer, so the calculation doesn't show which way it moves a threshold.", "threshold_shift_of_all_cells_V": {"mean": -0.056, "standard_error": 0.067, "cells": 123, "mean_from_the_stack_with_no_layer": 0.187}, "r2SCAN": {"vacuum_step_hafnia_less_silica_eV": -1.117, "slab_gap_eV": 1.896, "highest_filled_state_shares": {"O": 0.82, "Si": 0.02, "Hf": 0.0, "Sn": 0.16, "Y": 0.0}, "lowest_empty_state_shares": {"O": 0.57, "Si": 0.02, "Hf": 0.04, "Sn": 0.36, "Y": 0.01}, "threshold_shift_V": -0.054, "largest_force_left_eV_per_angstrom": 0.546, "dopants": {"Sn": {"effective_coordination_number": 4.5, "oxygen_bond_angstrom": 2.057, "share_of_its_oxygens_on_Si": 0.27, "share_of_its_oxygens_on_Hf": 0.55}, "Y": {"effective_coordination_number": 4.51, "oxygen_bond_angstrom": 2.215, "share_of_its_oxygens_on_Si": 0.67, "share_of_its_oxygens_on_Hf": 0.33}}, "Si_O_Si_bridges": 43, "oxygens_on_one_Si": 10, "O_O_bonds": 1}, "structure_from_the_learned_potentials": {"cell_angstrom": [10.5, 10.5, 29.0], "elements": "O O O O O Si Si O O O O O O O Si O O Si O O O Si Si Si Si O O Si O O O Si O Si O O O O O O O Si O O O Si O Si O O Si Si O O Si O Si O O Si Si O O O Si O Si O O Si O Si Hf Hf Hf Hf Hf O O O O Hf O O Hf O Hf Hf Hf O O O O Hf O Hf O O O O O O O O O O O O O O O Hf Hf O Hf O Hf O O O Hf O Hf O O O O Hf O Hf O Hf Hf Hf O O O O O O O O O Hf O O O O O Sn Y Sn O O Sn O O O Sn O O O O Y Sn O Sn", "tags": "11101111001111100001111010001011000001101101100001000001001011000110000121212121212221212211122211122221221121121221221211112211111121221221221111111111111111111111111", "positions_angstrom": [[2.045, 9.106, 13.429], [2.46, 8.487, 10.597], [1.959, 4.803, 9.974], [6.349, 4.383, 5.651], [6.9, 9.077, 9.124], [1.756, 0.165, 13.081], [1.934, 4.21, 11.459], [5.927, 9.174, 10.221], [3.03, 7.819, 6.003], [0.044, 4.913, 8.381], [10.134, 0.302, 9.926], [4.36, 4.618, 13.938], [8.542, 9.75, 11.737], [5.53, 6.014, 11.837], [0.453, 4.929, 14.078], [4.617, 9.996, 6.172], [5.6, 1.878, 5.657], [1.66, 4.864, 8.438], [2.139, 3.711, 7.405], [3.058, 5.29, 11.95], [10.195, 7.736, 12.201], [4.313, 5.791, 12.871], [2.504, 9.282, 9.238], [7.954, 4.515, 5.915], [6.842, 6.052, 10.875], [3.749, 8.804, 8.352], [10.024, 2.492, 7.337], [2.183, 3.877, 5.784], [6.714, 2.672, 9.758], [4.959, 3.397, 7.73], [1.9, 1.049, 14.464], [7.966, 3.096, 10.665], [3.728, 3.622, 5.355], [8.817, 10.15, 6.051], [9.662, 0.844, 5.32], [1.021, 2.878, 5.189], [1.15, 9.013, 8.35], [0.854, 8.746, 15.674], [6.539, 6.43, 9.303], [2.187, 6.271, 7.842], [8.682, 3.025, 16.378], [2.957, 1.417, 10.663], [5.723, 0.973, 8.13], [9.537, 8.318, 9.711], [2.512, 0.421, 9.483], [6.803, 7.678, 8.202], [1.872, 5.429, 5.376], [10.202, 9.527, 8.834], [5.679, 7.827, 7.033], [0.704, 4.574, 12.439], [5.149, 3.364, 6.103], [10.038, 2.383, 5.709], [9.385, 9.998, 7.552], [8.171, 4.303, 7.531], [5.798, 0.552, 6.548], [4.285, 2.158, 10.102], [9.48, 3.697, 8.279], [8.848, 3.365, 5.169], [8.494, 1.852, 11.632], [4.233, 8.568, 6.838], [9.028, 8.217, 11.26], [9.287, 3.198, 9.762], [7.244, 10.468, 6.168], [8.555, 5.945, 5.399], [9.135, 7.288, 6.118], [2.021, 2.632, 11.228], [5.39, 2.33, 8.913], [8.223, 7.359, 7.477], [0.26, 7.228, 6.296], [1.817, 6.752, 6.331], [8.934, 8.699, 5.316], [9.507, 0.548, 11.416], [1.304, 1.276, 23.395], [3.006, 6.498, 18.466], [3.898, 3.027, 22.31], [0.477, 8.266, 19.724], [9.146, 6.526, 22.287], [3.734, 2.834, 16.184], [2.782, 4.775, 22.014], [3.358, 9.703, 16.176], [8.027, 4.777, 22.002], [2.99, 2.966, 18.381], [5.269, 3.031, 23.783], [7.711, 10.021, 23.82], [6.563, 1.275, 23.406], [9.466, 10.059, 20.097], [3.899, 6.528, 22.307], [4.504, 4.73, 15.9], [9.144, 10.026, 22.286], [2.455, 3.024, 23.831], [4.356, 8.227, 18.286], [7.046, 1.309, 18.177], [4.192, 10.0, 20.154], [6.564, 4.776, 23.403], [0.013, 3.026, 23.762], [1.308, 4.774, 23.397], [3.423, 6.478, 16.29], [8.768, 10.07, 16.36], [1.867, 8.169, 18.144], [5.308, 1.283, 21.824], [5.309, 8.277, 21.823], [7.712, 6.526, 23.818], [2.454, 6.527, 23.824], [4.173, 3.023, 20.087], [8.028, 8.276, 21.999], [0.055, 1.28, 21.805], [6.373, 4.959, 15.56], [8.5, 6.677, 16.454], [0.056, 8.28, 21.807], [3.825, 7.23, 13.49], [6.708, 3.03, 19.955], [6.565, 8.274, 23.402], [5.694, 8.297, 19.754], [7.712, 3.028, 23.82], [1.307, 8.277, 23.394], [1.904, 4.736, 18.155], [3.897, 10.03, 22.306], [5.268, 10.03, 23.778], [1.65, 1.49, 17.707], [2.453, 10.027, 23.827], [8.192, 10.125, 18.447], [9.494, 6.58, 20.177], [5.64, 4.764, 19.715], [4.189, 6.413, 20.137], [0.014, 6.528, 23.761], [5.268, 6.528, 23.783], [9.461, 3.018, 20.145], [5.586, 1.268, 19.698], [7.121, 4.799, 18.166], [3.111, 9.855, 18.349], [1.518, 2.95, 19.874], [0.436, 4.755, 19.689], [9.145, 3.027, 22.287], [0.388, 1.281, 19.677], [2.78, 1.279, 22.012], [0.056, 4.775, 21.809], [6.719, 10.074, 19.958], [2.783, 8.28, 22.013], [5.306, 4.781, 21.824], [1.533, 10.095, 19.71], [0.012, 10.032, 23.76], [8.027, 1.276, 22.008], [6.716, 6.499, 20.01], [8.216, 3.03, 18.507], [9.598, 1.364, 18.147], [2.988, 0.534, 12.036], [0.714, 3.677, 15.054], [5.134, 0.526, 14.003], [4.414, 4.701, 18.043], [2.581, 7.914, 15.117], [1.723, 7.3, 12.123], [8.288, 4.816, 15.718], [7.584, 4.599, 11.168], [0.265, 0.534, 12.483], [3.791, 0.995, 15.31], [9.353, 5.288, 14.151], [7.182, 8.302, 18.27], [9.586, 4.836, 18.225], [8.23, 6.523, 18.586], [1.354, 6.291, 14.283], [1.51, 6.499, 19.951], [7.756, 7.247, 11.455], [9.677, 8.236, 18.197], [0.137, 1.845, 16.093], [9.589, 8.32, 16.185], [4.205, 1.157, 18.184], [5.797, 9.73, 12.283]]}, "structure_after_r2SCAN": {"cell_angstrom": [10.5, 10.5, 29.0], "elements": "O O O O O Si Si O O O O O O O Si O O Si O O O Si Si Si Si O O Si O O O Si O Si O O O O O O O Si O O O Si O Si O O Si Si O O Si O Si O O Si Si O O O Si O Si O O Si O Si Hf Hf Hf Hf Hf O O O O Hf O O Hf O Hf Hf Hf O O O O Hf O Hf O O O O O O O O O O O O O O O Hf Hf O Hf O Hf O O O Hf O Hf O O O O Hf O Hf O Hf Hf Hf O O O O O O O O O Hf O O O O O Sn Y Sn O O Sn O O O Sn O O O O Y Sn O Sn", "tags": "11101111001111100001111010001011000001101101100001000001001011000110000121212121212221212211122211122221221121121221221211112211111121221221221111111111111111111111111", "positions_angstrom": [[2.286, 8.906, 13.352], [2.444, 8.419, 10.572], [1.931, 4.776, 9.973], [6.349, 4.383, 5.651], [6.97, 9.052, 9.133], [2.001, -0.058, 12.998], [2.181, 4.132, 11.407], [5.941, 9.28, 10.169], [3.03, 7.819, 6.003], [0.044, 4.913, 8.381], [10.189, 0.268, 9.943], [4.705, 4.313, 13.767], [8.733, 9.639, 11.799], [5.794, 6.018, 11.864], [0.768, 4.718, 14.138], [4.617, 9.996, 6.172], [5.6, 1.878, 5.657], [1.66, 4.864, 8.438], [2.139, 3.711, 7.405], [3.476, 5.057, 11.706], [10.383, 7.584, 12.202], [4.579, 5.54, 12.783], [2.5, 9.258, 9.236], [7.954, 4.515, 5.915], [7.025, 5.981, 10.821], [3.749, 8.804, 8.352], [10.024, 2.492, 7.337], [2.183, 3.877, 5.784], [6.776, 2.61, 9.78], [4.959, 3.397, 7.73], [2.367, 0.757, 14.402], [8.06, 2.989, 10.674], [3.728, 3.622, 5.355], [8.817, 10.15, 6.051], [9.662, 0.844, 5.32], [1.021, 2.878, 5.189], [1.15, 9.013, 8.35], [1.653, 8.579, 15.85], [6.595, 6.405, 9.294], [2.187, 6.271, 7.842], [9.518, 2.426, 16.227], [3.059, 1.354, 10.64], [5.723, 0.973, 8.13], [9.625, 8.274, 9.7], [2.547, 0.392, 9.464], [6.803, 7.678, 8.202], [1.872, 5.429, 5.376], [10.202, 9.527, 8.834], [5.679, 7.827, 7.033], [1.148, 4.692, 12.514], [5.149, 3.364, 6.103], [10.038, 2.383, 5.709], [9.385, 9.998, 7.552], [8.171, 4.303, 7.531], [5.798, 0.552, 6.548], [4.322, 2.18, 10.074], [9.48, 3.697, 8.279], [8.848, 3.365, 5.169], [8.64, 1.774, 11.656], [4.233, 8.568, 6.838], [9.245, 8.123, 11.264], [9.346, 3.111, 9.734], [7.244, 10.468, 6.168], [8.555, 5.945, 5.399], [9.135, 7.288, 6.118], [2.108, 2.552, 11.234], [5.44, 2.335, 8.913], [8.223, 7.359, 7.477], [0.26, 7.228, 6.296], [1.817, 6.752, 6.331], [8.934, 8.699, 5.316], [9.664, 0.476, 11.473], [2.411, 0.596, 23.228], [3.998, 5.886, 18.324], [5.006, 2.346, 22.143], [1.482, 7.65, 19.518], [10.254, 5.846, 22.12], [4.322, 2.272, 16.01], [3.889, 4.094, 21.848], [4.25, 9.242, 15.97], [9.134, 4.097, 21.836], [3.988, 2.332, 18.298], [6.377, 2.35, 23.617], [8.819, 9.34, 23.653], [7.671, 0.594, 23.24], [10.543, 9.358, 19.875], [5.007, 5.848, 22.141], [5.012, 4.173, 15.703], [10.252, 9.346, 22.119], [3.563, 2.343, 23.664], [5.379, 7.592, 18.091], [8.033, 0.628, 18.006], [5.262, 9.333, 19.981], [7.671, 4.096, 23.237], [1.121, 2.345, 23.595], [2.415, 4.093, 23.23], [4.064, 5.972, 16.121], [9.354, 9.107, 16.185], [2.897, 7.566, 17.965], [6.416, 0.602, 21.658], [6.416, 7.596, 21.656], [8.82, 5.846, 23.651], [3.562, 5.846, 23.657], [5.244, 2.404, 19.94], [9.135, 7.595, 21.832], [1.163, 0.599, 21.638], [6.861, 4.239, 15.272], [9.401, 5.945, 16.359], [1.164, 7.6, 21.64], [3.926, 6.891, 13.458], [7.751, 2.401, 19.766], [7.673, 7.593, 23.235], [6.731, 7.604, 19.582], [8.819, 2.347, 23.653], [2.415, 7.597, 23.228], [2.877, 4.08, 17.978], [5.004, 9.349, 22.14], [6.375, 9.349, 23.612], [2.592, 0.944, 17.644], [3.56, 9.346, 23.661], [9.185, 9.421, 18.202], [10.567, 5.91, 20.017], [6.637, 4.104, 19.513], [5.256, 5.766, 19.96], [1.122, 5.847, 23.594], [6.375, 5.847, 23.616], [10.515, 2.278, 19.982], [6.636, 0.597, 19.527], [8.092, 4.117, 17.839], [4.15, 9.243, 18.225], [2.57, 2.312, 19.79], [1.482, 4.103, 19.556], [10.252, 2.346, 22.12], [1.4, 0.631, 19.477], [3.888, 0.598, 21.845], [1.164, 4.094, 21.642], [7.757, 9.4, 19.769], [3.89, 7.599, 21.847], [6.414, 4.1, 21.657], [2.596, 9.463, 19.554], [1.119, 9.352, 23.594], [9.135, 0.595, 21.842], [7.784, 5.748, 19.839], [9.227, 2.319, 18.354], [10.576, 0.698, 17.921], [3.181, 0.426, 11.962], [1.522, 3.605, 15.002], [5.601, 0.352, 13.621], [5.36, 4.116, 17.834], [3.176, 7.587, 15.213], [1.926, 7.157, 12.11], [8.714, 4.16, 15.76], [7.729, 4.527, 11.116], [0.485, 0.404, 12.482], [4.328, 0.525, 15.017], [9.654, 4.535, 14.069], [8.205, 7.573, 18.199], [10.569, 4.092, 18.164], [9.295, 5.838, 18.433], [1.235, 6.292, 14.577], [2.553, 5.869, 19.77], [7.951, 7.175, 11.392], [10.712, 7.48, 17.971], [1.125, 1.748, 16.06], [10.503, 7.569, 15.911], [5.197, 0.559, 18.055], [6.238, 9.224, 12.287]]}, "run_times": ["melt and quench of 2 cells with the learned potential PET-MAD, 64 runs (167 atoms): 2,192 to 5,399 s each on 4 vCPUs (AMD EPYC, Intel Xeon).", "r²SCAN relaxation, 127 runs (167 atoms): 117 to 1,279 s each on 16 vCPUs (AMD EPYC, Intel Xeon).", "HSE06 single point, 4 runs (167 atoms): 496 to 995 s each on 16 vCPUs (AMD EPYC, Intel Xeon)."]}